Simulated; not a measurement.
{"formula": "Zn2PdF6", "space_group": "P-31m", "property": "effective masses", "method": {"name": "r²SCAN without spin–orbit coupling or phonons, as the bare bands' conductivity masses, averaged over each edge's carriers at 300 K", "program": "The DFT code and BoltzTraP2 26.3.1", "known_error": "We have no test on magnets or on bands as narrow as its electrons' and holes', whose masses depend strongly on the functional, and whose real carriers often hop as small polarons."}, "notes": ["A carrier's mass is the harmonic mean over directions.", "The distance to the next band is the least at one k-point, among the states within 0.1 eV of the edge.", "The moments are held in their order, which a real crystal may have lost at 300 K. Another order, even of nearly the same energy, can halve or double a heavy mass.", "The remaining notes are on the crystal's structure and ground state.", "r²SCAN can choose the wrong magnetic order, or give one to a crystal that really has none."], "caution": "Some of these results are doubtful; see the notes after them.", "structure": {"cell": {"a": 5.255, "c": 4.594}, "sites": [["Zn", "2c", "1/3", "2/3", 0], ["Pd", "1b", 0, 0, 0.5], ["F", "6k", 0.3473, 0, 0.234]], "relaxed_in": "r²SCAN", "starting_structure": "a calculated one from the Alexandria database"}, "values": {"electron_mass_mₑ": 23, "electron_masses_by_direction_mₑ": {"in the ab plane": 19, "along c": 40}, "electron_density_of_states_mass_mₑ": 26, "effective_density_of_conduction_states_at_300_K_per_cm3": 3.4e+21, "distance_to_the_next_conduction_band_of_its_spin_eV": 0.03, "hole_mass_mₑ": 9.0, "hole_masses_by_direction_mₑ": {"in the ab plane": 7.7, "along c": 14}, "hole_density_of_states_mass_mₑ": 12, "effective_density_of_valence_states_at_300_K_per_cm3": 9.8e+20, "distance_to_the_next_valence_band_of_its_spin_eV": 0.0}, "ground_state": {"method": "r²SCAN", "program": "dft", "energy_above_hull_meV_per_atom": 23, "magnetic_order": "antiferromagnetic"}, "notes_on_the_results": {"notes": ["Two bands of one spin meet at the valence top.", "The gap of these bands, 2.32 eV, is well under HSE06's, 4.14, so their edges may be other states than the real ones, or have other shapes.", "The magnetic cell is twice as large as the crystal's primitive cell. That folds the bands, so the next band can be the same one, brought from another wavevector.", "The remaining notes are on the crystal's structure and ground state.", "Without a U, the gap in r²SCAN of a compound with moments on an open d shell can be several times too narrow."]}, "run_times": {"this_property": ["r²SCAN single point with band energies, 4 runs (18 atoms, 196 k-points, spin-polarised): from 13 s (bands at 40 k-points) to 41 s (bands at 320 k-points) on 16 vCPUs, summing to 2.0 min.", "BoltzTraP2, band interpolation and Boltzmann transport (18 atoms, 14 bands, 69 irreducible k-points): 8 s on 4 vCPUs (AMD EPYC).", "Together these used 33 vCPU-minutes."]}}